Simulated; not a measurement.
{"film": "amorphous InGaZnO₄ of low density (5.53 g/cm³)", "defect": "one H in an oxygen vacancy", "method": "Plane-wave PAW DFT in VASP 6.6.1, with the potentials In_d, Ga_d_GW, Zn, O and H, at 450 eV, in a periodic amorphous cell of about 72 metal atoms, made self-consistent at the one k-point (¼, ¼, ¼). Each run begins with a rough one in PBEsol, which in a charged cell gives a BRMIX warning, as it starts from neutral atoms. Every run is a single point at a structure that r²SCAN relaxed in our DFT code, in a cell that a learned potential had quenched. A defect's structure is a minimum from a search about one site. It needn't be the lowest there, nor its charge the stable one. The cell has one defect for about 100 O, and a uniform background cancels any charge. Its O are matched to the perfect film's by the least movement, which also names any vacant site, and a distance from the defect is from the nearest of that site and its H. r²SCAN and LAK are meta-GGAs, and HSE06 is a screened hybrid. A hyperfine coupling, as ESR or ENDOR sees it, is between the cell's one unpaired electron and a nucleus, with the atoms at rest, scalar relativity and no spin–orbit coupling. It has an isotropic (Fermi contact) part and a dipolar one, and its principal values include both. The core's polarisation is included for O, and left out for the metals. The nuclear g-factors are 5.586 for ¹H, −0.758 for ¹⁷O, 1.231 for ¹¹⁵In, 1.344 for ⁶⁹Ga and 0.350 for ⁶⁷Zn, from PySCF's table. An atom's spin is that within its own sphere, so the atoms' spins add up to less than one, and H's small sphere holds only about 37% of a neutral H atom's. The spread is the share of the atoms over which the spin lies, by the participation ratio of their spins' sizes. The pattern's standard deviation is that in field of all the ESR lines together, resolved splittings included, from the couplings of all the cell's In, Ga and H, taken as those isotopes, over all directions, at a g of 2 and in a much greater field. It isn't one line's width, and where one nucleus gives most of it, ESR may see separate lines. In, Ga and Zn count as bonded to O within 2.65, 2.35 and 2.5 Å, and to H within 2.45, 2.2 and 2.25, and H to O within 1.3.", "film's_making": "The film is modelled by 8 cubic, periodic and stoichiometric cells of 168 atoms, with no surface and no hydrogen of their own. A learned potential cooled each from a melt, at 10 K/ps from 1,900 to 700 K, in a swollen box that it then released, which left it less dense, with wider voids. r²SCAN relaxed the cells to zero pressure, though a cube keeps a shear stress of about 1 GPa, and aged them: it put a vacancy (neutral, and +2) or a proton at each O, or a hydride beside each metal atom, relaxed, undid that and relaxed again, and kept any form that was over 0.04 eV lower with no O–O or metal–metal bond. A wider search can still find lower ones. A sputtered or ALD film isn't made so, and its structure may differ.", "known_errors": "Such a form is almost never the stable one, and many sites have none. Of about 2,100, 99% lay over the mean of the two neighbouring charges in HSE06, and a neutral H atom by 1.7 to 3.2 eV. In eight small radicals in r²SCAN, each element's largest principal values were on average within 3% of those of PySCF with all electrons. In another, whose spin lies in a p orbital of O, r²SCAN's isotropic part there was 50% too large, and HSE06's 4%. At a Zn with spin in its d shell, the core's term that is left out can exceed the isotropic coupling. In six defects' cells in r²SCAN, four k-points moved the largest isotropic coupling by at most 3%, though in three the gap closed, so a larger cell, which wasn't tried, might not hold the electron so. LAK's and HSE06's values are at r²SCAN's structure, and would differ at their own. No second code has repeated a film.", "lab_check": "Against the largest principal values at ten nuclei, of interstitial Zn in ZnSe, H in CaF₂, muonium in MgO and the radicals ZnH, GaO and InO, HSE06's median miss was 5%, with eight within 30%, which passes our bars of 15% and three quarters. r²SCAN's was 5%, and LAK's 6%. But the only Ga and In among them, in GaO and InO, were 46 and 68% too small in HSE06, 30 and 44% in r²SCAN, and 10 and 12% in LAK. We found no measured coupling of a vacancy, or in a film.", "series": "Hyperfine couplings: single H atoms in oxygen vacancies in amorphous InGaZnO₄ of low density (5.53 g/cm³)", "cell": {"name": "cell 7, site 136", "atoms_with_no_defect": "In24 Ga24 Zn24 O96", "side_Å": 13.14, "film's_density_g/cm³": 5.53}, "charge": "0", "hydrogen_is": "H on metal", "metals_about_the_vacant_site_in_the_perfect_film": "InGaZn", "atoms_within_4_Å_of_the_defect_or_described_below,_by_their_numbers_in_this_cell,_xyz_in_Å": "the vacant site: 0.35 -0.21 -0.04; H 167: 0.00 0.00 0.00; Zn 57: 0.52 0.76 1.41; In 4: -1.74 -0.94 -0.99; O 156: 0.60 2.45 -0.96; O 99: -2.50 0.99 -0.36; O 154: -0.75 -0.06 2.68; Ga 31: 1.87 1.36 -1.80; O 109: 1.15 0.03 -2.87; O 162: 2.38 0.20 2.07; O 130: -0.70 -2.77 -1.13; Zn 67: -1.39 2.55 -0.95; O 83: -2.36 -1.67 1.05; In 16: 1.33 -3.23 -0.57; O 152: 3.34 0.74 -0.99; Zn 62: -0.99 -2.09 2.39; In 6: -2.80 0.27 1.98; O 102: 1.26 2.67 1.85; Zn 54: 3.80 -0.11 0.72; O 108: 0.82 -2.54 2.97; Ga 32: 1.42 3.61 0.19; Ga 38: 2.04 -1.14 3.35; In 7: -1.73 -4.73 -0.91; In 5: -0.64 -3.22 -3.36; In 1: 3.99 4.89 -2.12; Ga 29: 3.49 -5.64 0.07; O 101: 2.01 -4.80 0.68; O 128: 1.84 -3.04 -2.65", "about_this_form": ["A wider search in r²SCAN has since found a lower form at this site and charge.", "In r²SCAN this form's highest filled level lies over the conduction edge or within 0.3 eV of it, so in a larger cell the band may take its electrons."], "electrons": "one more than O²⁻, OH⁻, H⁻ and H₂ need", "spin's_spread": {"r²SCAN": 0.028, "LAK": 0.028, "HSE06": 0.021}, "atom_with_the_most_spin_in_its_sphere": {"r²SCAN": "In 16", "LAK": "In 16", "HSE06": "In 16"}, "nuclei,_which_are_any_H_and_the_atoms_with_the_most_spin_or_contact_density": [{"nucleus": "¹H of atom 167", "neighbours_(and_how_many_O_each_metal_has)": "Zn at 1.69 Å (3 O), In at 2.21 Å (5 O); nearest O at 2.69 and 2.71 Å", "spin_in_s,_p_and_d": {"r²SCAN": "0.008 0.000 0.000", "LAK": "0.008 0.000 0.000", "HSE06": "0.006 0.000 0.000"}, "isotropic_coupling_MHz": {"r²SCAN": 31.8, "LAK": 31.5, "HSE06": 24.3}, "principal_values_MHz": {"r²SCAN": [29.9, 30.4, 35.0], "LAK": [29.7, 30.2, 34.7], "HSE06": [22.2, 22.6, 28.0]}}, {"nucleus": "¹¹⁵In of atom 16", "neighbours": "O at 2.12, 2.14, 2.15 and 2.37 Å; nearest metal Zn at 3.15 Å", "from_the_defect_Å": 3.22, "in_the_perfect_film": "O at 2.01, 2.04, 2.06 and 2.14 Å; nearest metal In at 3.20 Å", "moved_from_there_Å": 0.28, "spin_in_s,_p_and_d": {"r²SCAN": "0.175 0.076 0.002", "LAK": "0.185 0.077 -0.002", "HSE06": "0.212 0.075 0.006"}, "isotropic_coupling_MHz": {"r²SCAN": 5581, "LAK": 5743, "HSE06": 6107}, "principal_values_MHz": {"r²SCAN": [5501, 5504, 5737], "LAK": [5659, 5660, 5911], "HSE06": [6020, 6022, 6277]}}, {"nucleus": "¹⁷O of atom 101", "neighbours_(and_how_many_O_each_metal_has)": "Ga at 1.81 Å (4 O), Zn at 1.95 Å (4 O), In at 2.12 Å (4 O)", "from_the_defect_Å": 4.93, "in_the_perfect_film": "Ga at 1.79 Å (4 O), Zn at 2.00 Å (4 O), In at 2.06 Å (4 O)", "moved_from_there_Å": 0.34, "spin_in_s,_p_and_d": {"r²SCAN": "0.010 0.071 0.000", "LAK": "0.011 0.075 0.000", "HSE06": "0.011 0.075 0.000"}, "isotropic_coupling_MHz": {"r²SCAN": -93, "LAK": -97, "HSE06": -99}, "principal_values_MHz": {"r²SCAN": [-79, -79, -121], "LAK": [-84, -84, -124], "HSE06": [-84, -84, -130]}}, {"nucleus": "¹⁷O of atom 128", "neighbours_(and_how_many_O_each_metal_has)": "Ga at 1.90 Å (4 O), Zn at 2.09 Å (4 O), In at 2.14 Å (4 O), In at 2.58 Å (6 O)", "from_the_defect_Å": 4.12, "in_the_perfect_film": "Ga at 1.88 Å (4 O), In at 2.01 Å (4 O), Zn at 2.05 Å (4 O)", "moved_from_there_Å": 0.96, "spin_in_s,_p_and_d": {"r²SCAN": "0.008 0.043 0.000", "LAK": "0.008 0.050 0.000", "HSE06": "0.008 0.044 0.000"}, "isotropic_coupling_MHz": {"r²SCAN": -68.9, "LAK": -69.6, "HSE06": -74.4}, "principal_values_MHz": {"r²SCAN": [-60.3, -60.5, -85.9], "LAK": [-60.7, -60.9, -87.2], "HSE06": [-65.1, -65.4, -92.8]}}, {"nucleus": "⁶⁹Ga of atom 29", "neighbours": "O at 1.81, 1.85, 1.85 and 1.93 Å; nearest metal Zn at 2.88 Å", "from_the_defect_Å": 6.28, "in_the_perfect_film": "O at 1.79, 1.83, 1.85 and 1.86 Å; nearest metal Zn at 2.94 Å", "moved_from_there_Å": 0.83, "spin_in_s,_p_and_d": {"r²SCAN": "0.003 0.001 0.001", "LAK": "0.003 0.001 0.001", "HSE06": "0.003 0.001 0.001"}, "isotropic_coupling_MHz": {"r²SCAN": 66.8, "LAK": 58.9, "HSE06": 57.5}, "principal_values_MHz": {"r²SCAN": [65.2, 65.5, 69.6], "LAK": [57.2, 57.4, 62.1], "HSE06": [55.8, 56.2, 60.6]}}, {"nucleus": "¹¹⁵In of atom 7", "neighbours": "O at 2.06, 2.13, 2.17, 2.23, 2.24 and 2.34 Å; nearest metal Ga at 2.84 Å", "from_the_defect_Å": 5.05, "in_the_perfect_film": "O at 2.04, 2.14, 2.16, 2.19, 2.21 and 2.61 Å; nearest metal Ga at 2.90 Å", "moved_from_there_Å": 0.18, "spin_in_s,_p_and_d": {"r²SCAN": "0.003 0.000 0.000", "LAK": "0.003 0.000 0.000", "HSE06": "0.003 0.000 0.000"}, "isotropic_coupling_MHz": {"r²SCAN": 92.6, "LAK": 72.3, "HSE06": 79.9}, "principal_values_MHz": {"r²SCAN": [91.4, 92.0, 94.3], "LAK": [71.2, 71.8, 74.0], "HSE06": [78.6, 79.2, 81.9]}}, {"nucleus": "¹¹⁵In of atom 5", "neighbours": "O at 2.08, 2.12, 2.16, 2.17, 2.27 and 2.58 Å; nearest metal Ga at 2.99 Å", "from_the_defect_Å": 4.58, "in_the_perfect_film": "O at 2.07, 2.07, 2.07, 2.14 and 2.21 Å; nearest metal Zn at 3.08 Å", "moved_from_there_Å": 0.64, "spin_in_s,_p_and_d": {"r²SCAN": "0.003 0.000 0.000", "LAK": "0.002 0.000 0.000", "HSE06": "0.002 0.000 0.000"}, "isotropic_coupling_MHz": {"r²SCAN": 82.6, "LAK": 63.2, "HSE06": 68.7}, "principal_values_MHz": {"r²SCAN": [81.6, 81.9, 84.4], "LAK": [62.2, 62.5, 64.9], "HSE06": [67.4, 67.8, 70.9]}}, {"nucleus": "¹¹⁵In of atom 1", "neighbours": "O at 2.08, 2.12, 2.13, 2.15 and 2.25 Å; nearest metal Zn at 2.95 Å", "from_the_defect_Å": 6.61, "in_the_perfect_film": "O at 2.10, 2.11, 2.12, 2.12 and 2.30 Å; nearest metal Zn at 2.93 Å", "moved_from_there_Å": 0.26, "spin_in_s,_p_and_d": {"r²SCAN": "0.002 0.000 0.000", "LAK": "0.002 0.000 0.000", "HSE06": "0.001 0.000 0.000"}, "isotropic_coupling_MHz": {"r²SCAN": 65.0, "LAK": 47.2, "HSE06": 36.6}, "principal_values_MHz": {"r²SCAN": [64.7, 64.9, 65.2], "LAK": [47.0, 47.1, 47.5], "HSE06": [36.4, 36.5, 37.0]}}], "ESR_pattern's_standard_deviation_mT": {"whole": {"r²SCAN": 573.1, "LAK": 589.6, "HSE06": 626.9}, "without_the_nucleus_that_adds_most": {"r²SCAN": 19.3, "LAK": 14.6, "HSE06": 13.8}}, "run_times": ["r²SCAN single point with spin, and hyperfine couplings, in VASP (168 atoms): 1,904 s on 16 vCPUs (AMD EPYC).", "LAK single point with spin, and hyperfine couplings, in VASP (168 atoms): 2,289 s on 16 vCPUs (AMD EPYC).", "HSE06 single point with spin, and hyperfine couplings, in VASP (168 atoms): 3,755 s on 32 vCPUs (Intel Xeon)."]}